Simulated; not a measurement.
{"formula": "Re4Si7", "space_group": "Cm", "property": "relaxed structure and ground state", "method": {"name": "PBE+D3", "program": "dft", "in_general": "The crystal is relaxed with density functional theory in a plane-wave PAW code, using PBE+D3, with spin. That is PBE, a GGA functional, with the D3(BJ) correction for dispersion forces. DFT starts from a learned potential's guess (PET-MAD or PET-OMat) where that lies near the starting structure, and from the starting structure too where the guess goes far. A few collinear magnetic orders are tried wherever a moment survives, and the relaxation keeps the starting symmetry unless such an order lowers it. All this is at 0 K, for perfectly ordered crystals, without zero-point energy, spin–orbit coupling or a Hubbard U.", "caveats": ["The semiconductor called ReSi₂ lacks an eighth of that Si. This is Re₄Si₇, with those vacancies ordered."]}, "structure": {"cell": {"a": 23.025, "b": 3.125, "c": 8.278, "beta": 92.6}, "sites": [["Re", "2a", 0, 0, 0], ["Re", "2a", 0.1164, 0, 0.8592], ["Re", "2a", 0.2455, 0, 0.7403], ["Re", "2a", 0.3713, 0, 0.607], ["Re", "2a", 0.4967, 0, 0.4796], ["Re", "2a", 0.6221, 0, 0.3684], ["Re", "2a", 0.7461, 0, 0.2565], ["Re", "2a", 0.8705, 0, 0.1136], ["Si", "2a", 0.038, 0, 0.2841], ["Si", "2a", 0.0776, 0, 0.5748], ["Si", "2a", 0.174, 0, 0.1245], ["Si", "2a", 0.2033, 0, 0.4506], ["Si", "2a", 0.3286, 0, 0.3128], ["Si", "2a", 0.3425, 0, 0.8913], ["Si", "2a", 0.4525, 0, 0.1853], ["Si", "2a", 0.5297, 0, 0.7787], ["Si", "2a", 0.5828, 0, 0.0737], ["Si", "2a", 0.6634, 0, 0.6753], ["Si", "2a", 0.7603, 0, 0.9707], ["Si", "2a", 0.7895, 0, 0.5454], ["Si", "2a", 0.9153, 0, 0.4138], ["Si", "2a", 0.9251, 0, 0.7904]], "relaxed_in": "PBE+D3", "starting_structure": "a calculated one from the Materials Project", "before_relaxation": {"space_group": "Cm", "cell": {"a": 23.299, "b": 3.159, "c": 8.344, "beta": 92.85}, "sites": [["Re", "2a", 0, 0, 0], ["Re", "2a", 0.1162, 0, 0.8603], ["Re", "2a", 0.2461, 0, 0.7404], ["Re", "2a", 0.3714, 0, 0.6063], ["Re", "2a", 0.4967, 0, 0.479], ["Re", "2a", 0.6219, 0, 0.3702], ["Re", "2a", 0.746, 0, 0.2569], ["Re", "2a", 0.8705, 0, 0.114], ["Si", "2a", 0.0378, 0, 0.2848], ["Si", "2a", 0.0777, 0, 0.5751], ["Si", "2a", 0.1742, 0, 0.1253], ["Si", "2a", 0.2032, 0, 0.4507], ["Si", "2a", 0.3285, 0, 0.3119], ["Si", "2a", 0.3433, 0, 0.8905], ["Si", "2a", 0.4525, 0, 0.1844], ["Si", "2a", 0.5306, 0, 0.7798], ["Si", "2a", 0.5824, 0, 0.0745], ["Si", "2a", 0.6639, 0, 0.6784], ["Si", "2a", 0.7619, 0, 0.9712], ["Si", "2a", 0.7896, 0, 0.5455], ["Si", "2a", 0.9153, 0, 0.4139], ["Si", "2a", 0.9261, 0, 0.7871]]}}, "values": {"volume_Å3_per_atom": 13.52, "density_g_per_cm3": 10.51, "formation_energy_eV_per_atom": -0.512, "band_gap_eV": 0.0, "magnetic_order": "none"}, "notes_on_the_results": {"notes": ["Relaxed Re₄Si₇: space group Cm, 22 atoms in the primitive cell, 13.52 Å³ per atom, 10.51 g/cm³", "Neighbours: Re1, Re3, Re4 and Re7 have 8 Si at 2.39 to 2.58 Å and 4 Re at 2.97 to 3.17 Å. Re2 and Re5 have 8 Si at 2.47 to 2.60 Å and 4 Re at 2.97 to 3.17 Å. Re6 has 10 Si at 2.51 to 2.86 Å and 4 Re (1 at 3.04, 1 at 3.07 and 2 at 3.12 Å). Re8 has 9 Si at 2.48 to 3.01 Å and 4 Re (2 at 3.12, 1 at 3.15 and 1 at 3.17 Å). Si1, Si4 and Si9 have 5 Re at 2.47 to 2.56 Å and 5 Si at 2.53 to 2.75 Å. Si2 has 5 Re (1 at 2.48, 2 at 2.53 and 2 at 2.56 Å) and 5 Si (1 at 2.53, 2 at 2.58 and 2 at 2.62 Å). Si3 has 5 Re (2 at 2.49, 1 at 2.51 and 2 at 2.86 Å) and 5 Si (2 at 2.64, 1 at 2.75 and 2 at 2.87 Å). Si5, Si7, Si10, Si12 and Si13 have 5 Re at 2.47 to 2.67 Å and 4 Si at 2.61 to 2.67 Å. Si6 has 4 Re (1 at 2.47, 2 at 2.48 and 1 at 2.51 Å) and 4 Si (2 at 2.56 and 2 at 2.63 Å). Si8 has 5 Re (2 at 2.53, 1 at 2.56 and 2 at 2.60 Å) and 5 Si (2 at 2.58, 1 at 2.68 and 2 at 2.88 Å). Si11 has 4 Re (1 at 2.40, 2 at 2.48 and 1 at 2.75 Å) and 4 Si (2 at 2.56 and 2 at 2.87 Å). Si14 has 4 Re (1 at 2.39, 2 at 2.47 and 1 at 3.01 Å) and 4 Si (2 at 2.63 and 2 at 2.88 Å).", "Formation energy: −0.512 eV per atom, from hcp Re (space group P6_3/mmc) and Si (space group Fd-3m).", "Magnetism: no moments. No lower state came from starting with parallel spins.", "Band gap (PBE+D3): none, as the valence and conduction bands overlap, by at least 0.21 eV. The density of states at the Fermi level, averaged over about 0.1 eV, is 0.06 per eV per atom."]}, "run_times": {"this_calculation": ["The learned potential PET-MAD, first guess at the structure, which DFT may not use (22 atoms): 14 s on 4 vCPUs (AMD EPYC).", "PBE+D3 single point, 2 runs (22 atoms): 18 s (144 k-points, light settings) and 25 s (40 k-points, spin-polarised) on 4 vCPUs (AMD EPYC).", "PBE+D3 single point, 3 runs (22 atoms): from 18 s to 33 s (both of those: 144 k-points, spin-polarised, light settings) on 16 vCPUs, summing to 79 s.", "PBE+D3 relaxation (22 atoms, 144 k-points, 6 steps): 28 s on 16 vCPUs (Intel Xeon).", "PBE+D3 single point with band energies, 3 runs (22 atoms, 225 k-points): from 11 s (bands at 15 k-points) to 35 s (bands at 301 k-points) on 16 vCPUs, summing to 64 s.", "s-dftd3, D3 dispersion energies at several volumes (22 atoms): 1 s on 4 vCPUs (AMD EPYC).", "Together these used 49 vCPU-minutes."]}}